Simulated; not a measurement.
{"formula": "CrPaGe2O8", "space_group": "I-4m2", "property": "band gap and magnetic moments under pressure", "method": {"name": "r²SCAN+U (U = 1 eV on Cr), from cells of slightly less and more volume with the shape and atoms relaxed, at 0 K", "program": "dft", "known_error": "In our tests of r²SCAN on nine mostly stiff crystals without moments, the gap's dE/d ln V was on average 1.0 eV from the measured one and its dE/dP 7 meV per GPa, though a soft crystal's error per GPa can be many times that, and those tests say nothing of a magnet's slopes."}, "notes": ["The slopes leave out spin–orbit coupling, which can change them.", "The remaining notes are on the crystal's structure and ground state.", "Few compounds of Pa have been made, so a missing competing phase is likelier than usual.", "In our tests on oxides, the gap in r²SCAN with a U missed measured ones by 0.5 eV on average, and was about as often too wide as too narrow.", "r²SCAN+U can choose the wrong magnetic order, or give one to a crystal that really has none."], "caution": "Some of these results are doubtful; see the notes after them.", "structure": {"cell": {"a": 6.725, "c": 6.438}, "sites": [["Cr", "2a", 0, 0, 0], ["Pa", "2c", 0, 0.5, 0.25], ["Ge", "2b", 0, 0, 0.5], ["Ge", "2d", 0, 0.5, 0.75], ["O", "8i", 0.1849, 0, 0.6865], ["O", "8i", 0.3059, 0, 0.063]], "relaxed_in": "r²SCAN+U (U = 1 eV on Cr)", "starting_structure": "a calculated one from the Alexandria database"}, "values": {"gap_slope_with_pressure_meV_per_GPa": null, "gap_slope_with_log_volume_eV": null, "least_direct_gap_slope_with_log_volume_eV": null, "log_moment_slope_with_log_volume": 0.27, "hydrostatic_bulk_modulus_GPa": 185}, "ground_state": {"method": "r²SCAN+U", "program": "dft", "energy_above_hull_meV_per_atom": 216, "band_gap_eV": 1.76, "band_gap_with_spin_orbit_eV": 1.73, "magnetic_order": "antiferromagnetic"}, "notes_on_the_results": {"notes": ["With 2% less and more volume (steps of 0.02 in ln V), and the shape and atoms relaxed, in the same magnetic order, the pressure changes by +3.88 and −3.54 GPa, which is a bulk modulus of 185 GPa. Each 1% of volume changes a by 0.37% and c by 0.25%.", "The r²SCAN+U gap changes by +84 meV when squeezed and by −96 meV when stretched. Those make no single slope. The squeezed side alone gives a dE/d ln V of −4.19 eV and the stretched side −4.82, and neither counts as a result.", "The least direct gap changes by +73 meV when squeezed and by −84 meV when stretched. Those make no single slope. The squeezed side alone gives a dE/d ln V of −3.65 eV and the stretched side −4.22, and neither counts as a result.", "The integral of the spin density's size, which is 0.26 μB per atom, changes by −0.50% when squeezed and by +0.59% when stretched, so d ln m/d ln V is 0.27.", "A small strain leads to a lower energy, so the structure may be unstable, and these results are for it with its symmetry kept."]}, "run_times": {"this_property": ["r²SCAN+U relaxation in a fixed cell, 5 runs (24 atoms, 128 k-points, spin-polarised): from 19 s (1 step) to 2.2 min (5 steps) on 16 vCPUs, summing to 5.7 min.", "r²SCAN+U single point with band energies, 3 runs (24 atoms, 128 k-points, spin-polarised): from 21 s to 49 s (both of those: bands at 31 k-points) on 16 vCPUs, summing to 1.9 min.", "Together these used 2.0 vCPU-hours."]}}